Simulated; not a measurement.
{"what": "The passage of one Mn atom through monolayer h-BN with a single B vacancy, at 6% biaxial tension.", "series": ["Metals through monolayer h-BN with a single B vacancy, at 6% biaxial tension (the metal changes)", "Mn through monolayer h-BN with a single B vacancy, under biaxial tension (the strain changes)"], "method": "Plane-wave PAW DFT in our DFT code, with a smooth cutoff about 510 eV, Gaussian smearing of 0.01 eV, a dipole correction and a search for lower electronic states at each minimum and top. Structures, and every value that names no other method, are from r²SCAN+rVV10 on Γ alone, at its own lattice constant. The values of HSE06+rVV10, rev-vdW-DF2, RPBE are single points at those structures, and not their own minima or saddles. HSE06's rVV10 has our DFT code's own fitted damping. RPBE has no dispersion. The periodic cell is neutral, with one guest, and the sheet free-standing, with no substrate, metal film or field. Energies are static, with no zero-point or thermal terms, and with collinear spin and no spin–orbit coupling.", "search": "The learned potential PET-MAD-S 1.6 proposed the structures: it dropped the atom on up to ten spots of each face (or of one, where they're alike) and put it at 16 random places in the sheet, all within 2.3 Å of the defect's middle, and relaxed 1 way through, of which 1 had its minima relaxed in DFT. The minima and tops given here were then relaxed in r²SCAN+rVV10, with every atom free and the cell fixed, the tops by a climbing elastic band. The atom was also dropped into the widest channel in r²SCAN+rVV10 itself. The path is the lowest over all those hops, which may be joined through copies by symmetry. Hops that looked far lower than the highest weren't climbed. No path was tried on which the atom stays behind in place of one of the sheet's, so a lower route may exist.", "lab_check": "The barriers are unchecked, as we found no measured one for a metal's passage through a known opening. Against related measurements, mostly on supported sheets or bulk crystals, r²SCAN+rVV10 missed two of our marks. Taking a top under the free atom's energy plus 0.3 eV as passable, it gave 4 of 5 reported outcomes (3 of them inferred with DFT's help), but not the only one that was blocked, Au at bilayer silica. For K on graphene it gave a binding 46% (0.46 eV) stronger, and a height just over 7% lower, than those on graphite, against marks of 25% and 7%. It met our marks on 6 bond lengths in graphene's holes (1.2% off on average; 4 are EXAFS fits of N-doped carbon powders) and on adatoms' sites and magnetism (5 of 6 right, but not Co's site).", "known_errors": "The search can miss a lower path or minimum. A second one, with other random starts and twice the effort, moved 5 of 58 random cases' barriers by over 0.1 eV: one down by 0.4 eV (53%), and four up by 8 to 14%. Another learned potential led DFT to a barrier over 0.1 eV lower in 2 of 27 (by 4 to 5%), and to such a deeper minimum in 1 of 28 (by 7% of its binding). Cells about twice as large moved 10 barriers by 0.05 eV on average (1.5% of their mean, but 45% of the smallest), and their binding energies by up to 7%, though the cases that depend most on the k-mesh weren't among them. In 4 cases VASP, on the same structures, differed by up to 0.02 eV in the barrier (at most 8%) and up to 0.13 eV in the binding energy (29% of that one).", "definitions": "A minimum counts if the guest has pulled none of the sheet's atoms from its place and lies within 3.1 Å of the defect's axis, or else only where no other was found. A landing is the lowest such one that an atom dropped from that side relaxed into, which can lie within the sheet, or at which the proposed paths stopped at over 0.5 Å from the middle on that side, if the way from there has the same top. A barrier is the path's top over that landing, so it leaves out the energy to get away again afterwards. The binding energy is the free atom's and the empty sheet's, less that of the deepest minimum that counts, which needn't lie on the path. A height is over the sheet's middle plane, as that lies about the atom. The solid metal is Mn started in its antiferromagnetic γ form, which in r²SCAN+rVV10 slides to bcc.", "empty_sheet": {"cell": "N36B35", "unstrained_lattice_constant_A": 2.499, "faces_are_alike": true, "widest_straight_channel_radius_to_the_nuclei_A": 1.88, "buckling_A": 0.0, "cell_moment_muB": {"r²SCAN+rVV10": 1.0, "HSE06+rVV10": 1.0, "rev-vdW-DF2": 1.0, "RPBE": 1.0}, "highest_filled_and_lowest_empty_level_from_the_upper_vacuum_eV": {"r²SCAN+rVV10": [-6.23, -4.73], "HSE06+rVV10": [-6.78, -4.36]}, "about": "This is the lowest form that was found from starts near the plain cut. One whose atoms have hopped to other sites could be lower.", "largest_move_as_the_opening_relaxed_A": 0.36}, "free_atom_moment_muB": {"r²SCAN+rVV10": 5.0, "HSE06+rVV10": 5.0, "rev-vdW-DF2": 5.0, "RPBE": 5.0}, "outcome": "A negative barrier means that those single points put the top's structure under the landing's, so that they show no barrier at that structure. In r²SCAN+rVV10 the opening holds the atom 8.4 eV more tightly than the perfect sheet does, so getting away costs more than passing.", "energies": {"barrier_from_above_eV": {"r²SCAN+rVV10": 0.01, "HSE06+rVV10": -0.01, "rev-vdW-DF2": 0.02, "RPBE": 0.03}, "binding_energy_eV": {"r²SCAN+rVV10": 8.59, "HSE06+rVV10": 8.21, "rev-vdW-DF2": 8.81, "RPBE": 7.97}, "top_over_the_free_atom_eV": {"r²SCAN+rVV10": -8.58, "HSE06+rVV10": -8.22, "rev-vdW-DF2": -8.79, "RPBE": -7.94}, "deepest_minimum_over_the_solid_metal_eV": {"r²SCAN+rVV10": -5.13}, "top_over_the_solid_metal_eV": {"r²SCAN+rVV10": -5.12}, "deepest_minimum_over_an_adatom_on_the_perfect_sheet_eV": {"r²SCAN+rVV10": -8.43, "HSE06+rVV10": -8.04, "rev-vdW-DF2": -8.65, "RPBE": -8.05}, "top_over_an_adatom_on_the_perfect_sheet_eV": {"r²SCAN+rVV10": -8.42, "HSE06+rVV10": -8.05, "rev-vdW-DF2": -8.63, "RPBE": -8.02}}, "agreement": {"barrier_from_above": "The 4 functionals span 0.04 eV, and differ in sign.", "binding_energy": "The 4 functionals span 0.84 eV (10% of r²SCAN+rVV10's value), and agree on the sign.", "top_over_the_free_atom": "The 4 functionals span 0.85 eV (10% of r²SCAN+rVV10's value), and agree on the sign."}, "landing_from_above": {"height_A": 0.31, "nearest_neighbours_A": {"N": [1.84, 1.84, 1.85]}, "guest_hirshfeld_moment_muB": 3.65, "guest_bader_charge_e": 1.51, "largest_move_of_a_sheet_atom_A": 0.16, "cell_moment_muB": {"r²SCAN+rVV10": 4.0, "HSE06+rVV10": 4.0, "rev-vdW-DF2": 4.0, "RPBE": 4.0}, "highest_filled_and_lowest_empty_level_from_the_upper_vacuum_eV": {"r²SCAN+rVV10": [-5.25, -4.17], "HSE06+rVV10": [-6.31, -3.81]}}, "top_of_the_path": {"height_A": 0.0, "nearest_neighbours_A": {"N": [1.82, 1.82, 1.85]}, "guest_hirshfeld_moment_muB": 3.63, "guest_bader_charge_e": 1.52, "largest_move_of_a_sheet_atom_A": 0.15, "cell_moment_muB": {"r²SCAN+rVV10": 4.0, "HSE06+rVV10": 4.0, "rev-vdW-DF2": 4.0, "RPBE": 4.0}, "highest_filled_and_lowest_empty_level_from_the_upper_vacuum_eV": {"r²SCAN+rVV10": [-5.5, -4.14], "HSE06+rVV10": [-6.59, -3.78]}, "energy_of_bending_the_sheet_alone_eV": 0.55}, "path": {"about": "From above to below, in r²SCAN+rVV10. Energies count from the landing from above, and the images' include the smearing's entropy.", "steps": [{"minimum_eV": 0.0, "height_A": 0.31, "nearest_neighbours_A": {"N": [1.84, 1.84, 1.85]}}, {"hop": "climbed", "top_eV": 0.01, "images_height_A": [0.31, 0.0, 0.0, -0.17, -0.31], "images_eV": [0.0, 0.01, 0.01, 0.0, 0.0], "images_cell_moment_muB": [4.0, 4.0, 4.0, 4.0, 4.0]}, {"minimum_eV": 0.0, "height_A": -0.31, "nearest_neighbours_A": {"N": [1.84, 1.84, 1.85]}}], "crosses_this_far_from_the_axis_A": 0.1}, "structures": {"about": "Cartesian positions in Å, from r²SCAN+rVV10, of the guest and of 24 of the sheet's atoms about its way.", "cell": [[15.896, 0.0, 0.0], [-7.948, 13.767, 0.0], [0.0, 0.0, 14.0]], "empty": ["N 1.64 -0.95 0.00", "B -1.37 2.37 0.00", "N -0.01 1.89 0.00", "N -1.35 3.90 0.00", "B 1.37 -2.38 0.00", "N 2.70 -3.12 0.00", "B 2.74 0.00 0.00", "N 4.05 -0.78 0.00", "B 1.37 2.37 0.00", "N 2.67 1.54 0.00", "B 0.00 4.64 0.00", "N 1.35 3.89 0.00", "B 4.01 -2.32 0.00", "B 3.99 2.30 0.00", "N -4.04 -0.78 0.00", "B -4.01 -2.32 0.00", "N -2.70 -3.11 0.00", "B -2.73 0.00 0.00", "N -1.63 -0.94 0.00", "B -3.99 2.31 0.00", "N -2.67 1.54 0.00", "B 0.00 -4.61 0.00", "B -1.36 -2.37 0.00", "N 0.00 -3.09 0.00"], "landing_from_above": ["Mn -0.08 0.05 0.33", "N 1.51 -0.87 0.04", "B -1.31 2.42 0.01", "N 0.06 1.85 0.06", "N -1.34 3.91 -0.01", "B 1.37 -2.36 0.01", "N 2.68 -3.10 0.00", "B 2.73 0.00 0.01", "N 4.03 -0.77 0.00", "B 1.38 2.45 0.02", "N 2.68 1.57 0.01", "B 0.01 4.66 -0.01", "N 1.37 3.94 -0.01", "B 4.00 -2.31 0.00", "B 4.00 2.31 0.00", "N -4.06 -0.80 -0.01", "B -4.03 -2.34 -0.01", "N -2.72 -3.16 -0.01", "B -2.75 -0.07 0.02", "N -1.58 -0.98 0.06", "B -3.96 2.29 0.01", "N -2.64 1.52 0.02", "B 0.00 -4.62 0.00", "B -1.43 -2.42 0.02", "N -0.01 -3.10 0.01"], "top_of_the_path": ["Mn -0.09 0.05 0.00", "N 1.51 -0.87 0.00", "B -1.31 2.42 0.00", "N 0.07 1.87 0.00", "N -1.34 3.92 0.00", "B 1.37 -2.36 0.00", "N 2.68 -3.11 0.00", "B 2.73 0.00 0.00", "N 4.03 -0.77 0.00", "B 1.39 2.46 0.00", "N 2.68 1.57 0.00", "B 0.02 4.66 0.00", "N 1.38 3.94 0.00", "B 4.00 -2.31 0.00", "B 4.00 2.31 0.00", "N -4.06 -0.80 0.00", "B -4.03 -2.35 0.00", "N -2.73 -3.17 0.00", "B -2.75 -0.08 0.00", "N -1.59 -0.99 0.00", "B -3.96 2.29 0.00", "N -2.63 1.52 0.00", "B 0.00 -4.62 0.00", "B -1.43 -2.43 0.00", "N -0.02 -3.11 0.00"]}, "run_times": ["relaxation with r²SCAN+rVV10 in our DFT code (2 atoms): 4 s on 8 vCPUs (AMD EPYC).", "starting structures, relaxed by the learned potential PET-MAD-S 1.6 (71 atoms): 71 s on 4 vCPUs (AMD EPYC).", "r²SCAN+rVV10 relaxations in our DFT code, with searches for lower electronic states, 17 runs (71 to 72 atoms): 67 to 278 s each on 16 vCPUs (AMD EPYC, Intel Xeon).", "a search for resting places and paths, by the learned potential PET-MAD-S 1.6 (72 atoms): 99 s on 8 vCPUs (AMD EPYC).", "r²SCAN+rVV10 climbing elastic band in our DFT code, with a search for lower electronic states at its top (72 atoms): 290 s on 16 vCPUs (AMD EPYC).", "single points in our DFT code, with searches for lower electronic states, by r²SCAN+rVV10, rev-vdW-DF2, RPBE, 4 runs (1 to 72 atoms): 64 to 202 s each on 16 vCPUs (AMD EPYC, Intel Xeon).", "HSE06+rVV10 single point in our DFT code, started from r²SCAN+rVV10's, with searches for lower electronic states, 2 runs (72 atoms): 19 to 39 s each on one H100.", "single points in our DFT code, with searches for lower electronic states, by r²SCAN+rVV10 (71 atoms): 76 s on 16 vCPUs (AMD EPYC).", "HSE06+rVV10 single point in our DFT code, started from r²SCAN+rVV10's, with searches for lower electronic states, 2 runs (1 to 71 atoms): 12 to 25 s each on one H200.", "r²SCAN+rVV10 relaxation of the solid metal in our DFT code (2 atoms): 24 s on 8 vCPUs (AMD EPYC)."]}